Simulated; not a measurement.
{"series": "Exchange of hydroxide, oxide or water for C₆H₆O₂, to give M(VI) with 1 × catecholate, at a net charge of −1", "what_changes": "the element M", "about": "These values are gathered from the members' own records, and the series may have further members that aren't given here. A pair of members is compared in the methods that have both. The methods disagree on it if two put it in opposite orders, each by more than any stated margin, and it's otherwise too close to tell if one is within that margin. Signs are counted likewise. A percentage is null where the mean size is within the margin. Agreement between methods doesn't show that they're right.", "quantities": [{"quantity": "log₁₀ K of exchange, with 12 outer waters", "methods_and_checks": ["Single points in def2-TZVPD and SMD water, with any CCSD(T) in a local approximation (DLPNO) and near its basis limit, on B3LYP-D4's structures and vibrations of the lowest forms that a learned potential proposed, at 25 °C. Any CCSD(T) has ωB97M-V's outer waters. All methods share their arrangements, which scatter by about 6 kJ/mol a solute, so small differences between members may be chance. We found too few measured constants of this sort to check it. As a rough guide, this is the check of our binding constants. Against 553 binding constants that were measured, or follow from measured constants, ωB97M-V's values with 12 outer waters were 2.5 powers of ten off on average (50% of their mean size), with a mean error of +1.8.", {"for": ["Mo", "W"], "about": "The local approximation can err more for a metal's oxo ions than for other species. On seven such reactions it was within 0.04 eV of canonical CCSD(T) for four, and off by 1.0, 2.2 and 2.3 powers of ten for the rest, the last being for HMnO₄'s pKa with no outer waters, which it puts at −2.0 against the canonical −4.3 (about 50% off)."}], "members": [{"member": "Mo", "note": "[MoO₃(OH)]⁻ + C₆H₆O₂ ⇌ [MoO₂(C₆H₄O₂)(OH)(H₂O)]⁻.", "ωB97M-V": 0.1, "PBE0-D3(BJ)": -2.0, "r²SCAN-D4": -0.3, "CCSD(T)": 0.9}, {"member": "Te", "note": "[TeO(OH)₅]⁻ + C₆H₆O₂ ⇌ [TeO(C₆H₄O₂)(OH)₃]⁻ + 2 H₂O.", "ωB97M-V": 3.6, "PBE0-D3(BJ)": 5.0, "r²SCAN-D4": 4.0, "CCSD(T)": 5.1}, {"member": "W", "note": "[WO₃(OH)]⁻ + C₆H₆O₂ ⇌ [WO₂(C₆H₄O₂)(OH)(H₂O)]⁻.", "ωB97M-V": 7.3, "PBE0-D3(BJ)": 4.9, "r²SCAN-D4": 7.6, "CCSD(T)": 6.7}], "agreement": {"margin": 0.5, "all methods": {"on_each_member's_sign": {"agree": 2, "disagree": 1}, "on_each_pair's_order": {"agree": 2, "disagree": 0, "too_close_to_tell": 1}}, "PBE0-D3(BJ) against ωB97M-V": {"on_each_member's_sign": {"agree": 2, "disagree": 0, "too_close_to_tell": 1}, "on_each_pair's_order": {"agree": 2, "disagree": 0, "too_close_to_tell": 1}, "mean_difference": -1.03, "mean_absolute_difference_as_percent_of_the_mean_size": 53.6, "mean_absolute_difference_in_changes_between_members_as_percent_of_their_mean_size": 52.8}, "r²SCAN-D4 against ωB97M-V": {"on_each_member's_sign": {"agree": 2, "disagree": 0, "too_close_to_tell": 1}, "on_each_pair's_order": {"agree": 3, "disagree": 0}, "mean_difference": 0.1, "mean_absolute_difference_as_percent_of_the_mean_size": 10.0, "mean_absolute_difference_in_changes_between_members_as_percent_of_their_mean_size": 11.1}, "CCSD(T) against ωB97M-V": {"on_each_member's_sign": {"agree": 2, "disagree": 0, "too_close_to_tell": 1}, "on_each_pair's_order": {"agree": 3, "disagree": 0}, "mean_difference": 0.567, "mean_absolute_difference_as_percent_of_the_mean_size": 26.4, "mean_absolute_difference_in_changes_between_members_as_percent_of_their_mean_size": 29.2}}}, {"quantity": "log₁₀ K of exchange, with no outer waters", "methods_and_checks": ["Single points in def2-TZVPD and SMD water, with any CCSD(T) in a local approximation (DLPNO) and near its basis limit, on B3LYP-D4's structures and vibrations of the lowest forms that a learned potential proposed, at 25 °C. Each species' form was chosen by ωB97M-V, allowing for outer waters, and so needn't be its lowest without them, or in another method. We found too few measured constants of this sort to check it. As a rough guide, this is the check of our binding constants. Against 553 binding constants that were measured, or follow from measured constants, ωB97M-V's values with no outer waters were 9.3 powers of ten off on average (185% of their mean size), with a mean error of +9.3.", {"for": ["Mo", "W"], "about": "The local approximation can err more for a metal's oxo ions than for other species. On seven such reactions it was within 0.04 eV of canonical CCSD(T) for four, and off by 1.0, 2.2 and 2.3 powers of ten for the rest, the last being for HMnO₄'s pKa with no outer waters, which it puts at −2.0 against the canonical −4.3 (about 50% off)."}], "members": [{"member": "Mo", "note": "[MoO₃(OH)]⁻ + C₆H₆O₂ ⇌ [MoO₂(C₆H₄O₂)(OH)(H₂O)]⁻.", "ωB97M-V": -0.4, "PBE0-D3(BJ)": -1.0, "r²SCAN-D4": 1.6, "LC-ωPBE-D3(BJ)": -0.8, "CCSD(T)": 0.3}, {"member": "Te", "note": "[TeO(OH)₅]⁻ + C₆H₆O₂ ⇌ [TeO(C₆H₄O₂)(OH)₃]⁻ + 2 H₂O.", "ωB97M-V": 5.1, "PBE0-D3(BJ)": 5.5, "r²SCAN-D4": 5.8, "LC-ωPBE-D3(BJ)": 5.4, "CCSD(T)": 6.5}, {"member": "W", "note": "[WO₃(OH)]⁻ + C₆H₆O₂ ⇌ [WO₂(C₆H₄O₂)(OH)(H₂O)]⁻.", "ωB97M-V": 4.0, "PBE0-D3(BJ)": 3.0, "r²SCAN-D4": 5.1, "LC-ωPBE-D3(BJ)": 3.9, "CCSD(T)": 3.4}], "agreement": {"margin": 0.5, "all methods": {"on_each_member's_sign": {"agree": 2, "disagree": 1}, "on_each_pair's_order": {"agree": 3, "disagree": 0}}, "PBE0-D3(BJ) against ωB97M-V": {"on_each_member's_sign": {"agree": 2, "disagree": 0, "too_close_to_tell": 1}, "on_each_pair's_order": {"agree": 3, "disagree": 0}, "mean_difference": -0.4, "mean_absolute_difference_as_percent_of_the_mean_size": 21.1, "mean_absolute_difference_in_changes_between_members_as_percent_of_their_mean_size": 25.5}, "r²SCAN-D4 against ωB97M-V": {"on_each_member's_sign": {"agree": 2, "disagree": 0, "too_close_to_tell": 1}, "on_each_pair's_order": {"agree": 3, "disagree": 0}, "mean_difference": 1.27, "mean_absolute_difference_as_percent_of_the_mean_size": 40.0, "mean_absolute_difference_in_changes_between_members_as_percent_of_their_mean_size": 23.6}, "LC-ωPBE-D3(BJ) against ωB97M-V": {"on_each_member's_sign": {"agree": 2, "disagree": 0, "too_close_to_tell": 1}, "on_each_pair's_order": {"agree": 3, "disagree": 0}, "mean_difference": -0.0667, "mean_absolute_difference_as_percent_of_the_mean_size": 8.4, "mean_absolute_difference_in_changes_between_members_as_percent_of_their_mean_size": 12.7}, "CCSD(T) against ωB97M-V": {"on_each_member's_sign": {"agree": 2, "disagree": 0, "too_close_to_tell": 1}, "on_each_pair's_order": {"agree": 3, "disagree": 0}, "mean_difference": 0.5, "mean_absolute_difference_as_percent_of_the_mean_size": 28.4, "mean_absolute_difference_in_changes_between_members_as_percent_of_their_mean_size": 36.4}}}, {"quantity": "the product's shortest bond from the centre to that ligand, in Å", "methods_and_checks": ["B3LYP-D4 in C-PCM water, with no outer waters. Each species' form was chosen by ωB97M-V, allowing for outer waters, and so needn't be its lowest without them, or in another method."], "members": [{"member": "Mo", "note": "In [MoO₂(C₆H₄O₂)(OH)(H₂O)]⁻.", "B3LYP-D4": 1.995}, {"member": "Te", "note": "In [TeO(C₆H₄O₂)(OH)₃]⁻.", "B3LYP-D4": 2.046}, {"member": "W", "note": "In [WO₂(C₆H₄O₂)(OH)(H₂O)]⁻.", "B3LYP-D4": 2.0}]}]}